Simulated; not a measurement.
{"formula": "BaCaN", "space_group": "P3m1", "property": "orbital make-up of the electronic states", "method": {"name": "r²SCAN+rVV10, with Löwdin's projections of the states", "program": "our DFT code", "known_error": "In our tests on 61 crystals, our DFT code and VASP agreed within 0.05 eV on a centre and 1 point on a share nine times in ten, but another choice of orbitals often changes a share by 10 to 60% of itself, and typically moves a centre by 0.1 eV, or by 0.3 for an early metal's d and 0.7 for a metal's p."}, "notes": ["Our DFT code projects the states on free atoms' orbitals, made orthogonal by Löwdin's method, and our own script averages over energy, so counts and shares are approximate.", "A shell's centre is the mean energy of the middle 80% of its filled states, over all its element's atoms, and its marks are the means around their 10% and 90% points. Its count includes its share of the bonds, so a formally empty shell has one too.", "What a shell has below the lowest energy that is counted, as in the 2s bands of N, O and F, is left out, so its count can be short.", "Energies are from the Fermi level, and states are counted down to −12 eV, or −17 for Ba 5p. A shell may have gaps between its marks, so its centre is a mean and needn't be a level. Weight in a distant band can pull a mark far out, and the centre too.", "Densities of states are of both spins, and are converged to about 5%, except beside narrow peaks and in dips. Those at the Fermi level are averaged over about 0.1 eV, so beside a steep edge they take in its tail.", "The rest of the states lies in shells that aren't named, such as most elements' outer s, or in no orbital, as between the atoms. Most metals' empty p shells aren't projected on, so their neighbours' counts and shares take in part of that weight.", "The empty d shells of Ba and Ca are projected on for the shares, and not for the counts.", "The d shells of Ba and Ca are wide enough to take in part of the neighbours' states, so their weight at the Fermi level can be too high.", "These states are calculated without spin–orbit coupling, which would split Ba 5p."], "values": {"filled_shells": {"Ba 5p": {"electrons_per_atom": 5.9, "centre_eV": -13.84, "lower_mark_eV": -15.3, "upper_mark_eV": -12.3}, "N 2p": {"electrons_per_atom": 4.8, "centre_eV": -2.23, "lower_mark_eV": -2.9, "upper_mark_eV": -1.9}}, "states_at_the_fermi_level_per_eV_per_atom": 0.33, "mean_states_per_eV_per_atom_in_ranges_from_the_fermi_level": {"−1.5 to 0 eV": 0.22, "−0.3 to 0 eV": 0.3, "0 to 0.3 eV": 0.4, "0 to 1.5 eV": 0.69}, "shares_at_the_fermi_level_percent": {"Ba 5d": 37, "Ca 3d": 19, "N 2p": 10, "the rest": 34}, "states_at_the_fermi_level_per_eV_per_atom_of_its_element": {"Ba 5d": 0.36, "Ca 3d": 0.19, "N 2p": 0.097}}, "structure": {"cell": {"a": 3.757, "c": 7.025}, "sites": [["Ba", "1a", 0, 0, 0], ["Ca", "1b", "1/3", "2/3", 0.3934], ["N", "1c", "2/3", "1/3", 0.2191]], "relaxed_in": "r²SCAN+rVV10", "starting_structure": "a calculated one from the Alexandria database"}, "ground_state": {"method": "r²SCAN+rVV10", "program": "our DFT code", "energy_above_hull_meV_per_atom": 52, "magnetic_order": "none"}, "notes_on_the_results": {"notes": ["Within 1.5 eV of the Fermi level the density of states, per eV and atom and averaged over about 0.1 eV, is highest (1.21) at +1.20 eV. Within 1.5 eV of the Fermi level it is lowest (0.031) at the lower end of that range."]}, "run_times": {"this_property": ["Our DFT code, r²SCAN+rVV10 single point with density of states, 2 runs (3 atoms, 605 k-points, 4,000-point k-mesh for the density of states): 67 to 69 s each on 4 vCPUs (Intel Xeon).", "Of these, the runs added for the analysis of the shells (methods run: r²SCAN+rVV10) used 4.5 vCPU-minutes.", "Of these, the runs added for the analysis of the Fermi level (methods run: r²SCAN+rVV10) used 4.6 vCPU-minutes.", "A calculation may also rest on runs that weren't added for it."]}}